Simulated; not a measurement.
{"title": "Ga(C₂H₅)₃(g) + H* → Ga(C₂H₅)₂* + C₂H₆(g), at a surface P atom on H-covered In₀.₅Ga₀.₅P(001)-2×2", "sort": "exchange with a surface group", "process": "epitaxy on In₀.₅Ga₀.₅P from the vapour, or its doping, pretreatment or contamination", "equation": "Ga(C₂H₅)₃(g) + H* → Ga(C₂H₅)₂* + C₂H₆(g)", "surface": "H-covered In₀.₅Ga₀.₅P(001)-2×2: rows of P dimers. One atom of each dimer bears H. The site is a surface P atom. In the equation, * marks a group on the surface.", "molecules": ["triethylgallium"], "series": [{"series": "exchange with a surface group, as the crystal changes (reaction: Ga(C₂H₅)₃(g) + H* → Ga(C₂H₅)₂* + C₂H₆(g); face: (001)-2×2; cover of the other sites: H; at a surface P atom)", "what_changes": "the crystal", "here": "In₀.₅Ga₀.₅P"}, {"series": "exchange with a surface group, as the reaction changes (crystal: In₀.₅Ga₀.₅P; face: (001)-2×2; cover of the other sites: H; at a surface P atom)", "what_changes": "the reaction", "here": "Ga(C₂H₅)₃(g) + H* → Ga(C₂H₅)₂* + C₂H₆(g)"}], "method": {"slab": "The slab has 7 atomic layers, and was built at the weighted mean of the r²SCAN+rVV10 lattice constants of GaP and InP. Its atoms are in one fixed random arrangement, apart from the site's, and other arrangements would give other values. Its lowest two layers are held, as is the underside's ending of H on three dangling bonds in four. The top's reconstruction and cover were chosen, and weren't tested against others. For this record DFT relaxed all but the 28 held atoms of the slab's 72 (Ga₁₂In₁₂P₃₂H₁₆), in a periodic cell of 11.32 by 11.32 Å at 90° (1.28 nm²) that is 27.5 Å high.", "dft": "Plane-wave PAW DFT in our DFT code, with a cutoff of 510 eV (around which the plane waves fade out), a 2×2 mesh of k-points shifted from Γ by 0.5 and 0.5 of a step, Gaussian smearing of 0.02 eV and a dipole correction. Each gas is one molecule in a box, at the same cutoff. Structures were converged on r²SCAN+rVV10's own forces, to 0.03 eV/Å unless a doubt says otherwise, by our optimiser, in which a learned potential only chooses the next point. Each energy is then a single point with a search for lower electronic states, magnetic ones included. The values in HSE06-D3(BJ), rev-vdW-DF2, RPBE and ωB97M-V are such single points on r²SCAN+rVV10's structures, and not those methods' own minima or saddles. RPBE has no dispersion term, so can put a state that dispersion binds, as it does a large adsorbed molecule, far too high.", "search": "Paths were searched with the potential PET-MAD (PET-MAD-S 1.6, learned from r²SCAN without spin), with D3(BJ) added. From 1 choice of reacting atoms it relaxed 112 poses with the bonds half made, tried to climb from 16 of them to saddles, and drove the bonds from 10 other starts, and found 9 paths, repeats included. 3 of the lowest paths were then tried in DFT. The record gives one that runs downhill from the gas if there is one, and otherwise the lowest, preferring those without side reactions. Each saddle has a negative curvature in DFT, and was followed down on both sides. A lower path, or another reaction altogether, may exist. Any barrier between the gas and the path's start wasn't searched for in DFT.", "zero_point_terms": "They are harmonic, from the vibrations of 19 atoms at and around the reacting bonds, with all the others held. Each is for r²SCAN+rVV10's own states, and needn't suit a method whose value is between others. None is given for a value whose free molecule isn't wholly among those atoms.", "warnings": "The optimiser's points go through the program's interface for dynamics, which can warn of a trajectory's energy whenever the search jumps to an unrelated structure. A real change of electronic state at a given structure shows against its single point, and is then listed as a doubt."}, "known_errors": ["This sort of step hasn't been checked against measurements. Where 17 of our saddles' energies from the gas were set against experiments, mostly for small molecules on silicon and metals, r²SCAN+rVV10 was off by 0.38 eV on average (70% of their mean size), and too low in 16. On the same structures the error was 0.30 eV (55%) in rev-vdW-DF2, 0.28 eV (51%) in RPBE.", "In 94 random steps of this kind, a second search with two to four times the tries found a path more than 0.1 eV lower, or one with no barrier, in 6, where barriers averaged 1.0 eV. Six slower ones hadn't ended, and neither search can find a mechanism that wasn't among its routes.", "On our structures, mostly of non-metals, VASP's single points repeated 133 of r²SCAN+rVV10's barriers to 0.008 eV on average (1% of their mean size), and 159 reaction energies to 0.012 eV (1%). A finer k-mesh moved such values by under 0.01 eV on average (under 1%), and by 0.17 eV at most.", "Energies are electronic ones, extrapolated to no smearing, with no zero-point, thermal or entropy terms and no spin–orbit coupling. They hold for this slab and coverage, and the slab's size wasn't varied for this case."], "reacting_bonds": {"site_and_mechanism": "the molecule's C atom bonds to the surface group's H atom, and the rest of the molecule stays on the surface", "bonds_to_form": ["C74–H71"], "bonds_to_break": ["Ga73–C74", "P4–H71"], "pairs_that_the_search_drew_together": ["Ga73–P4"]}, "outcome": "One saddle was found on the path.", "values": [{"quantity": "barrier", "definition": "The energy of the saddle less that of the path's start.", "eV": {"r²SCAN+rVV10": 0.96, "HSE06-D3(BJ)": 0.99, "rev-vdW-DF2": 0.9, "RPBE": 0.62, "ωB97M-V": 1.27}, "agreement": "The slab's 4 methods with dispersion span 0.37 eV, or 39% of r²SCAN+rVV10's value.", "zero_point_term_to_add_eV": {"r²SCAN+rVV10": -0.07}}, {"quantity": "saddle's energy from the gas", "definition": "The energy of the saddle less that of the reactants apart. It's negative where the saddle lies below the gas's level.", "eV": {"r²SCAN+rVV10": -0.36, "HSE06-D3(BJ)": -0.51, "rev-vdW-DF2": -0.26, "RPBE": 0.85, "ωB97M-V": -0.1}, "agreement": "The slab's 4 methods with dispersion agree on the sign, and span 0.41 eV, or 114% of r²SCAN+rVV10's value. RPBE, without dispersion, has the opposite sign to r²SCAN+rVV10."}, {"quantity": "reverse barrier", "definition": "The energy of the saddle less that of the path's end.", "eV": {"r²SCAN+rVV10": 1.23, "HSE06-D3(BJ)": 1.27, "rev-vdW-DF2": 1.22, "RPBE": 1.18, "ωB97M-V": 1.5}, "agreement": "The slab's 4 methods with dispersion span 0.28 eV, or 23% of r²SCAN+rVV10's value.", "zero_point_term_to_add_eV": {"r²SCAN+rVV10": -0.15}}, {"quantity": "largest rise", "definition": "Each method's own largest rise from one state to a later one, between the reactants and the products, among the states that it calculated. In r²SCAN+rVV10 it's from the path's start to the saddle.", "eV": {"r²SCAN+rVV10": 0.96, "HSE06-D3(BJ)": 0.99, "rev-vdW-DF2": 0.9, "RPBE": 0.85, "ωB97M-V": 1.27}, "agreement": "The slab's 4 methods with dispersion span 0.37 eV, or 39% of r²SCAN+rVV10's value.", "zero_point_term_to_add_eV": {"r²SCAN+rVV10": -0.07}}, {"quantity": "adsorption energy", "definition": "The energy of the path's start less that of the reactants apart. It's negative where the gas binds, before it reacts. Only places near the reacting sites were searched.", "eV": {"r²SCAN+rVV10": -1.32, "HSE06-D3(BJ)": -1.51, "rev-vdW-DF2": -1.16, "RPBE": 0.22, "ωB97M-V": -1.37}, "agreement": "The slab's 4 methods with dispersion agree on the sign, and span 0.35 eV, or 27% of r²SCAN+rVV10's value. RPBE, without dispersion, has the opposite sign to r²SCAN+rVV10."}, {"quantity": "reaction energy", "definition": "The energy of the products apart less that of the reactants apart. It's negative where the step releases energy. The surface after was relaxed from this path's end, and may not be in its lowest form.", "eV": {"r²SCAN+rVV10": -1.24, "HSE06-D3(BJ)": -1.43, "rev-vdW-DF2": -1.19, "RPBE": -0.5, "ωB97M-V": -1.21}, "agreement": "The slab's 4 methods with dispersion agree on the sign, and span 0.24 eV, or 19% of r²SCAN+rVV10's value. RPBE, without dispersion, has the same sign as r²SCAN+rVV10."}, {"quantity": "reaction energy to the lowest product found", "definition": "The same equation's energy, to the lowest product of a separate search over sites and conformers, which a learned potential proposed and DFT relaxed. No path to that product was calculated. This case's series take this value. In it P4 is bonded to P5, Ga12, Ga73 and In14; Ga73 is bonded to C88, C81, P4 and P1.", "eV": {"r²SCAN+rVV10": -1.79, "HSE06-D3(BJ)": -1.95, "rev-vdW-DF2": -1.71, "RPBE": -1.1, "ωB97M-V": -1.67}, "agreement": "The slab's 4 methods with dispersion agree on the sign, and span 0.28 eV, or 16% of r²SCAN+rVV10's value. RPBE, without dispersion, has the same sign as r²SCAN+rVV10."}, {"quantity": "reaction energy before anything leaves", "definition": "The energy of the path's end less that of the reactants apart.", "eV": {"r²SCAN+rVV10": -1.59, "HSE06-D3(BJ)": -1.79, "rev-vdW-DF2": -1.47, "RPBE": -0.33, "ωB97M-V": -1.6}, "agreement": "The slab's 4 methods with dispersion agree on the sign, and span 0.32 eV, or 20% of r²SCAN+rVV10's value. RPBE, without dispersion, has the same sign as r²SCAN+rVV10."}, {"quantity": "desorption energy of what leaves", "definition": "The energy of the products apart less that of the path's end. It includes the surface's relaxation afterwards, and no barrier to it was searched for.", "eV": {"r²SCAN+rVV10": 0.35, "HSE06-D3(BJ)": 0.36, "rev-vdW-DF2": 0.29, "RPBE": -0.17, "ωB97M-V": 0.38}, "agreement": "The slab's 4 methods with dispersion agree on the sign, and span 0.09 eV, or 26% of r²SCAN+rVV10's value. RPBE, without dispersion, has the opposite sign to r²SCAN+rVV10.", "zero_point_term_to_add_eV": {"r²SCAN+rVV10": -0.03}}], "rate_constants": {"about": "log₁₀ of rates in s⁻¹ over one saddle at one site, by harmonic transition-state theory. Each takes its method's energies, and r²SCAN+rVV10's quantum vibrations of the atoms that the zero-point terms cover, with those under 50 cm⁻¹ raised to that. The spread is that of the methods with dispersion. It isn't the whole error, since tunnelling, other paths, anharmonic motion and the other atoms' entropy are left out. None is given where a barrier is too low for the theory, or from a molecule that the method binds by under 3kT. They haven't been checked against measurements, and aren't rates of growth or etching.", "tables": [{"of": "From the path's start over the saddle. The molecule can desorb instead, so this doesn't rank gases by how readily they react.", "rates": [{"celsius": 400, "log10_per_second": {"r²SCAN+rVV10": 6.0, "HSE06-D3(BJ)": 5.7, "rev-vdW-DF2": 6.4, "RPBE": null, "ωB97M-V": 3.6}, "spread_in_decades": 2.8}, {"celsius": 550, "log10_per_second": {"r²SCAN+rVV10": 7.2, "HSE06-D3(BJ)": 7.0, "rev-vdW-DF2": 7.6, "RPBE": null, "ωB97M-V": 5.3}, "spread_in_decades": 2.3}, {"celsius": 700, "log10_per_second": {"r²SCAN+rVV10": 8.1, "HSE06-D3(BJ)": 7.9, "rev-vdW-DF2": 8.4, "RPBE": null, "ωB97M-V": 6.5}, "spread_in_decades": 1.9}]}, {"of": "Backwards from the path's end over the saddle. The molecule can desorb instead, so this doesn't rank gases by how readily they react.", "rates": [{"celsius": 400, "log10_per_second": {"r²SCAN+rVV10": 3.5, "HSE06-D3(BJ)": 3.2, "rev-vdW-DF2": 3.6, "RPBE": null, "ωB97M-V": 1.5}, "spread_in_decades": 2.1}, {"celsius": 550, "log10_per_second": {"r²SCAN+rVV10": 5.0, "HSE06-D3(BJ)": 4.8, "rev-vdW-DF2": 5.1, "RPBE": null, "ωB97M-V": 3.4}, "spread_in_decades": 1.7}, {"celsius": 700, "log10_per_second": {"r²SCAN+rVV10": 6.0, "HSE06-D3(BJ)": 5.8, "rev-vdW-DF2": 6.1, "RPBE": null, "ωB97M-V": 4.7}, "spread_in_decades": 1.4}]}]}, "states": {"about": "All of these are r²SCAN+rVV10's, unless a key names another method. An atom's number is its place in the cell, and a bonded neighbour is any atom within about 1.3 times the sum of the covalent radii, which at a saddle can be a mere contact. Energies count from the surface before the step, with any arriving gas far away. An imaginary wavenumber is from DFT's curvature along a direction that the optimiser's model gave, so its size is a lower limit. Stiff vibrations are the harmonic ones above 1300 cm⁻¹, of the atoms around the reacting bonds alone. Bader's charges are left out where their basins were doubtful, and on a slab with covalent bonds between like atoms, where their signs can mislead. Löwdin's are on another scale, and are too positive by the electrons that their orbitals miss, as their mean shows. A slab's gap and edges are those of the whole thin slab at its k-points, surface states and underside included, so they aren't the material's own. Those points omit Γ, so they can overstate even the slab's gap, and serve only to compare states. Where a molecule has no bound empty level, its LUMO is a state of its box. The dipole is the whole cell's, and is positive where its positive end is on top.", "in_order": [{"state": "the surface before the step", "is": "a minimum", "lengths_Å": {"P4–H71": 1.41}, "stiff_vibrations_per_cm": [2398], "bonded_neighbours_Å": {"P4": "H71 1.41, P5 2.23, Ga12 2.43, In14 2.59", "H71": "P4 1.41"}, "loewdin_charges_e": {"P4": 0.12, "H71": 0.06, "mean of all atoms": 0.03}, "gap_eV": {"r²SCAN+rVV10": 1.76, "HSE06-D3(BJ)": 2.25}, "band_edges_from_the_vacuum_eV": {"r²SCAN+rVV10": {"highest_filled": -5.1, "lowest_empty": -3.34}, "HSE06-D3(BJ)": {"highest_filled": -5.35, "lowest_empty": -3.1}}, "dipole_e_Å": -0.21}, {"state": "the arriving gas", "is": "a molecule of GaC₆H₁₅", "lengths_Å": {"Ga73–C74": 1.97}, "bonded_neighbours_Å": {"Ga73": "C81 1.97, C74 1.97, C88 1.97", "C74": "H79 1.09, H80 1.10, C75 1.53, Ga73 1.97"}, "loewdin_charges_e": {"Ga73": 0.89, "C74": -0.57, "mean of all atoms": 0.03}, "homo_lumo_gap_eV": {"r²SCAN+rVV10": 4.66, "HSE06-D3(BJ)": 5.38}}, {"state": "the path's start", "is": "a minimum", "energy_eV": -1.32, "lengths_Å": {"C74–H71": 3.07, "Ga73–C74": 1.99, "P4–H71": 1.41, "Ga73–P4": 4.01}, "bonded_neighbours_Å": {"P4": "H71 1.41, P5 2.22, Ga12 2.43, In14 2.59", "H71": "P4 1.41", "Ga73": "C74 1.99, C88 2.00, C81 2.01, P5 2.52", "C74": "H79 1.10, H80 1.10, C75 1.53, Ga73 1.99"}, "loewdin_charges_e": {"P4": 0.12, "H71": 0.06, "Ga73": 0.59, "C74": -0.55, "mean of all atoms": 0.03}, "gap_eV": {"r²SCAN+rVV10": 1.77, "HSE06-D3(BJ)": 2.28}, "dipole_e_Å": -0.4, "other_bonds_since_the_reactants": "P5–Ga73 formed"}, {"state": "the saddle", "is": "a saddle", "energy_eV": -0.36, "lengths_Å": {"C74–H71": 1.53, "Ga73–C74": 2.17, "P4–H71": 1.64, "Ga73–P4": 3.39}, "angles_deg": {"Ga73–C74–H71": 74, "P4–H71–C74": 173}, "imaginary_wavenumber_per_cm": 925, "bonded_neighbours_Å": {"P4": "H71 1.64, P5 2.22, Ga12 2.41, In14 2.57", "H71": "P4 1.64", "Ga73": "C88 1.98, C81 1.99, C74 2.17, P5 2.46", "C74": "H80 1.10, H79 1.11, C75 1.52, Ga73 2.17"}, "loewdin_charges_e": {"P4": -0.04, "H71": 0.15, "Ga73": 0.61, "C74": -0.53, "mean of all atoms": 0.03}, "gap_eV": {"r²SCAN+rVV10": 1.75, "HSE06-D3(BJ)": 2.25}, "dipole_e_Å": -0.16, "other_bonds_since_the_reactants": "P5–Ga73 formed"}, {"state": "the path's end", "is": "a minimum", "energy_eV": -1.59, "lengths_Å": {"C74–H71": 1.1, "Ga73–C74": 2.87, "P4–H71": 3.04, "Ga73–P4": 3.79}, "bonded_neighbours_Å": {"P4": "P5 2.24, Ga12 2.40, In14 2.55", "H71": "C74 1.10", "Ga73": "C88 1.96, C81 1.97, P5 2.34", "C74": "H80 1.09, H79 1.10, H71 1.10, C75 1.52"}, "loewdin_charges_e": {"P4": -0.2, "H71": 0.17, "Ga73": 0.67, "C74": -0.41, "mean of all atoms": 0.03}, "gap_eV": {"r²SCAN+rVV10": 1.71, "HSE06-D3(BJ)": 2.2}, "dipole_e_Å": 0.16, "other_bonds_since_the_reactants": "P5–Ga73 formed"}, {"state": "the surface after the step", "is": "a minimum", "lengths_Å": {"Ga73–P4": 3.79}, "stiff_vibrations_per_cm": [1419, 1449, 2954, 3045, 3047, 3092], "bonded_neighbours_Å": {"P4": "P5 2.24, Ga12 2.41, In14 2.55", "Ga73": "C88 1.96, C81 1.97, P5 2.33"}, "loewdin_charges_e": {"P4": -0.19, "Ga73": 0.71, "mean of all atoms": 0.03}, "gap_eV": {"r²SCAN+rVV10": 1.71, "HSE06-D3(BJ)": 2.19}, "band_edges_from_the_vacuum_eV": {"r²SCAN+rVV10": {"highest_filled": -4.68, "lowest_empty": -2.97}, "HSE06-D3(BJ)": {"highest_filled": -4.93, "lowest_empty": -2.74}}, "dipole_e_Å": 0.06, "other_bonds_since_the_reactants": "P5–Ga73 formed"}, {"state": "the leaving gas", "is": "a molecule of C₂H₆", "lengths_Å": {"C74–H71": 1.09}, "bonded_neighbours_Å": {"H71": "C74 1.09", "C74": "H79 1.09, H71 1.09, H80 1.09, C75 1.52"}, "loewdin_charges_e": {"H71": 0.2, "C74": -0.44, "mean of all atoms": 0.04}, "homo_lumo_gap_eV": {"r²SCAN+rVV10": 8.37, "HSE06-D3(BJ)": 8.78}}]}, "structures": {"about": "Positions in Å of the reacting groups and the atoms that hold them, with the vacuum along +z. The slab is periodic in its plane, so two bonded atoms may be printed a cell apart. The minima and saddles are r²SCAN+rVV10's.", "the path's start": "P4 6.32 4.93 15.07; P5 4.81 6.57 15.13; Ga12 5.46 2.96 13.93; In14 8.48 5.98 14.08; H71 6.45 4.61 16.44; Ga73 3.84 7.04 17.42; C74 4.20 5.34 18.40; C75 5.52 5.38 19.16; H76 5.74 4.44 19.68; H77 6.37 5.59 18.50; H78 5.53 6.17 19.92; H79 3.37 5.17 19.10; H80 4.18 4.49 17.71; C81 1.98 7.49 16.82; C82 1.16 7.97 18.02; H83 0.15 8.30 17.75; H84 1.05 7.18 18.77; H85 1.65 8.81 18.52; H86 2.06 8.28 16.06; H87 1.48 6.64 16.34; C88 4.85 8.67 17.97; C89 4.47 9.92 17.19; H90 5.04 10.81 17.48; H91 4.61 9.79 16.11; H92 3.41 10.17 17.33; H93 4.68 8.83 19.04; H94 5.93 8.47 17.88", "the saddle": "P4 6.33 4.90 15.21; P5 4.84 6.54 15.07; Ga12 5.49 3.01 13.98; In14 8.41 5.94 14.12; H71 6.02 5.03 16.82; Ga73 4.60 6.69 17.51; C74 5.91 5.16 18.33; C75 7.38 5.43 18.60; H76 7.74 4.92 19.49; H77 8.00 5.10 17.76; H78 7.57 6.50 18.73; H79 5.33 5.51 19.21; H80 5.67 4.10 18.30; C81 2.74 6.26 18.07; C82 2.37 6.93 19.39; H83 1.35 6.70 19.70; H84 3.04 6.62 20.20; H85 2.45 8.02 19.32; H86 2.05 6.57 17.28; H87 2.64 5.17 18.16; C88 5.35 8.46 18.04; C89 4.59 9.61 17.37; H90 4.99 10.59 17.64; H91 4.63 9.54 16.28; H92 3.53 9.61 17.65; H93 5.28 8.54 19.13; H94 6.41 8.50 17.80", "the path's end": "P4 6.37 4.86 15.43; P5 4.89 6.48 15.02; Ga12 5.54 3.09 14.02; In14 8.32 5.87 14.14; H71 4.22 5.03 17.56; Ga73 3.97 7.34 17.00; C74 4.21 5.01 18.67; C75 5.63 4.92 19.20; H76 5.63 4.86 20.29; H77 6.13 4.03 18.81; H78 6.22 5.78 18.91; H79 3.68 5.89 19.06; H80 3.60 4.15 18.93; C81 2.00 7.43 16.96; C82 1.33 7.85 18.27; H83 0.25 7.97 18.14; H84 1.49 7.11 19.05; H85 1.72 8.80 18.64; H86 1.80 8.17 16.18; H87 1.60 6.49 16.59; C88 5.09 8.53 18.08; C89 4.75 9.96 17.63; H90 5.38 10.71 18.12; H91 4.87 10.10 16.55; H92 3.71 10.22 17.87; H93 4.90 8.40 19.14; H94 6.15 8.31 17.91"}, "run_times": ["relaxations with the learned potential PET-MAD and D3(BJ) (72 atoms): 20 s on 8 vCPUs (AMD EPYC).", "search for the step's paths with the learned potential PET-MAD and D3(BJ), 2 runs (94 atoms): 1,560 to 1,918 s each on 16 vCPUs (AMD EPYC, Intel Xeon).", "r²SCAN+rVV10 relaxation in our DFT code, with the learned potential PET-MAD choosing the steps, 11 runs (72 to 94 atoms): 34 to 302 s each on 16 vCPUs (AMD EPYC, Intel Xeon).", "r²SCAN+rVV10 single point in our DFT code, with a search for lower electronic states, 14 runs (72 to 94 atoms): 65 to 312 s each on 16 vCPUs (AMD EPYC, Intel Xeon).", "r²SCAN+rVV10 relaxation of a molecule in our DFT code, with the learned potential PET-MAD choosing the steps, 2 runs (8 to 22 atoms): 18 to 70 s each on 8 vCPUs (AMD EPYC).", "r²SCAN+rVV10 single point of a molecule in our DFT code, with a search for lower electronic states, 2 runs (8 to 22 atoms): 33 to 71 s each on 8 vCPUs (AMD EPYC, Intel Xeon).", "r²SCAN+rVV10 search for saddles and their ends in our DFT code, with the learned potential PET-MAD choosing the steps (94 atoms): 1,008 s on 16 vCPUs (Intel Xeon).", "search for the lowest product with the learned potential PET-MAD and D3(BJ), 2 runs (94 atoms): 287 to 404 s each on 16 vCPUs (AMD EPYC, Intel Xeon).", "rev-vdW-DF2 single point in our DFT code, with a search for lower electronic states, 2 runs (72 to 86 atoms): 47 to 115 s each on 16 vCPUs (AMD EPYC, Intel Xeon).", "RPBE single point in our DFT code, with a search for lower electronic states, 2 runs (72 to 86 atoms): 37 to 135 s each on 16 vCPUs (AMD EPYC, Intel Xeon).", "HSE06-D3(BJ) single point in our DFT code, with a search for lower electronic states (86 atoms): 21 s on one H100.", "ωB97M-V single point in our DFT code, with a search for lower electronic states (86 atoms): 53 s on one H100.", "rev-vdW-DF2 single point of a molecule in our DFT code, with a search for lower electronic states, 2 runs (8 to 22 atoms): 14 to 21 s each on 8 vCPUs (AMD EPYC).", "RPBE single point of a molecule in our DFT code, with a search for lower electronic states, 2 runs (8 to 22 atoms): 8 to 14 s each on 8 vCPUs (AMD EPYC).", "HSE06-D3(BJ) single point of a molecule in our DFT code, with a search for lower electronic states (22 atoms): 16 s on one H200.", "ωB97M-V single point of a molecule in our DFT code, with a search for lower electronic states (22 atoms): 17 s on one H200.", "HSE06-D3(BJ) single point of a molecule in our DFT code, with a search for lower electronic states (8 atoms): 14 s on 8 vCPUs (AMD EPYC).", "ωB97M-V single point of a molecule in our DFT code, with a search for lower electronic states (8 atoms): 40 s on 8 vCPUs (AMD EPYC).", "HSE06-D3(BJ) single point in our DFT code, with a search for lower electronic states (72 atoms): 24 s on one H200.", "ωB97M-V single point in our DFT code, with a search for lower electronic states (72 atoms): 42 s on one H200.", "rev-vdW-DF2 single points on 4 structures in our DFT code, with a search for lower electronic states (94 atoms): 374 s on 16 vCPUs (AMD EPYC).", "RPBE single points on 4 structures in our DFT code, with a search for lower electronic states (94 atoms): 193 s on 16 vCPUs (AMD EPYC).", "HSE06-D3(BJ) single points on 4 structures in our DFT code, with a search for lower electronic states (94 atoms): 2,110 s on 16 vCPUs (AMD EPYC).", "ωB97M-V single points on 4 structures in our DFT code, with a search for lower electronic states (94 atoms): 8,754 s on 16 vCPUs (AMD EPYC).", "r²SCAN+rVV10 force constants by finite differences in our DFT code, 5 runs (72 to 94 atoms): 246 to 2,404 s each on 16 vCPUs (AMD EPYC, Intel Xeon).", "r²SCAN+rVV10 force constants by finite differences in our DFT code, 2 runs (8 to 22 atoms): 331 to 732 s each on 8 vCPUs (AMD EPYC, Intel Xeon)."]}